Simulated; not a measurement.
{"formula": "BaAg6In4", "space_group": "P-6", "property": "electric field gradients and quadrupole couplings", "method": {"name": "r²SCAN", "program": "dft", "known_error": "In our tests on 74 crystals, 83 quadrupole couplings of various elements lay typically 10% from the measured ones, and within 25% four times in five, though small ones can be far off."}, "notes": ["The gradients are for atoms at rest. Vzz is the tensor's principal value of largest size. A coupling is the size of eQVzz/h, for the isotope's tabulated quadrupole moment Q (Stone, IAEA, INDC(NDS)-0833, 2021). A site's number counts its element's sites in the structure's order.", "Spin–orbit coupling is left out, which can move the gradients at and beside In. In our tests it moved some heavy elements' by next to nothing, and Bi's in Bi₂Se₃ by over half."], "caution": "Some of these results are doubtful; see the notes after them.", "structure": {"cell": {"a": 7.812, "c": 4.727}, "sites": [["Ba", "1a", 0, 0, 0], ["Ag", "3j", 0.4972, 0.0937, 0], ["Ag", "3k", 0.1417, 0.4242, 0.5], ["In", "1c", "1/3", "2/3", 0], ["In", "3k", 0.4006, 0.2674, 0.5]], "relaxed_in": "r²SCAN", "starting_structure": "a calculated one from the Alexandria database"}, "values": {"sites": {"Ba": {"Vzz_1e21_V_per_m2": -1.01, "asymmetry": 0.0, "isotope": "137Ba", "quadrupole_coupling_size_MHz": 5.74, "highest_NQR_line_MHz": 2.87}, "Ag1": {"Vzz_1e21_V_per_m2": 3.54, "asymmetry": 0.13}, "Ag2": {"Vzz_1e21_V_per_m2": 1.02, "asymmetry": 0.96}, "In1": {"Vzz_1e21_V_per_m2": -4.58, "asymmetry": 0.0, "Vzz_axis": "along c", "isotope": "115In", "quadrupole_coupling_size_MHz": 85.5, "highest_NQR_line_MHz": 14.2}, "In2": {"Vzz_1e21_V_per_m2": -2.63, "asymmetry": 0.63, "Vzz_axis": "at right angles to c", "isotope": "115In", "quadrupole_coupling_size_MHz": 49.2, "highest_NQR_line_MHz": 7.93}}}, "ground_state": {"method": "r²SCAN", "program": "dft", "energy_above_hull_meV_per_atom": 45, "magnetic_order": "none"}, "notes_on_the_results": {"notes": ["At In2, a coarser mesh of k-points changes the gradient by 11%.", "By Löwdin's projections, In1's p orbital along the axis of Vzz holds 0.88 electrons, and the two across it 0.78 each on average; In2's p orbital along the axis of Vzz holds 0.82 electrons, and the two across it 0.78 each on average. These counts move charge from anions to cations, so they compare only between sites with like neighbours, and to about 0.03 electron. In our tests an imbalance of under 0.2 electron followed the gradient poorly.", "At Ba, Ag1 and Ag2, a coarser mesh of k-points may change the gradient by up to a quarter, or by 0.04 × 10²¹ V/m² where it is small.", "Where the asymmetry is near 1, Vzz's sign and axis say little."]}, "run_times": {"this_property": ["r²SCAN single point with electric field gradients, 2 runs (11 atoms): 16 s (539 k-points) and 26 s (896 k-points) on 16 vCPUs (AMD EPYC).", "r²SCAN single point (11 atoms, 539 k-points): 14 s on 16 vCPUs (AMD EPYC).", "Together these used 15 vCPU-minutes."]}}